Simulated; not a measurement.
{"formula": "MgIn2Se2S2", "space_group": "R-3m", "property": "Seebeck coefficient against doping and temperature", "of": {"carriers": "electrons"}, "method": {"name": "Boltzmann equation at a constant relaxation time, on r²SCAN's bands with spin–orbit coupling and without rVV10", "program": "The DFT code and BoltzTraP2 26.3.1", "known_error": "In our only tests with gaps over 1 eV in r²SCAN, on three oxides and TiCoSb, whose gaps reach 2.2 eV, it fell short of all 14 measured coefficients, typically by a third. Our checks add no k-points between the lines that a note describes, so a value can occasionally be off by several times what they show, above all where many bands cross near an edge, as in a supercell."}, "notes": ["Each mass is that of one parabolic band with as many electrons and the same conductivity or Seebeck coefficient.", "The values without an axis are for grains of all orientations side by side.", "While one sign of carrier conducts, the coefficient depends on how the relaxation time changes with energy, and not on its length. The second set of values has scattering in proportion to the density of states, which in doped crystals missed measurements by more, nearly always falling short, and sometimes had the wrong sign.", "The highest power factor is sought among the dopings of 10¹⁷ to 10²¹ per cm³ that give the coefficient the carriers' own sign, and leave the Fermi level within 0.5 eV of the gap.", "Doping only moves the Fermi level in the static crystal's bands, which is crude at 10²¹ per cm³. Phonon drag and polarons are left out, and whether the crystal can be so doped or so heated isn't calculated.", "The remaining notes are on the crystal's structure and ground state.", "The gap in r²SCAN+rVV10 is typically 20 to 30% too narrow, by our tests."], "caution": "Some of these results are doubtful; see the notes after them.", "structure": {"cell": {"a": 3.986, "c": 38.939}, "sites": [["Mg", "3a", 0, 0, 0], ["In", "6c", 0, 0, 0.2397], ["Se", "6c", 0, 0, 0.1259], ["S", "6c", 0, 0, 0.3009]], "relaxed_in": "r²SCAN+rVV10", "starting_structure": "a calculated one, made by putting other elements into a structure from the Materials Project or the Crystallography Open Database and relaxing it with the learned potential PET-OMat"}, "values": {"net_doping_per_cm3": [1e+18, 1e+19, 1e+20, 1e+21], "seebeck_coefficient_microvolt_per_K": {"300 K": [-272, -106, -29, null], "600 K": [-363, -178, -57, null], "900 K": [-419, -229, -83, null]}, "seebeck_coefficient_with_scattering_by_density_of_states_microvolt_per_K": {"300 K": [-224, -69, -5, null], "600 K": [-308, -127, -16, null], "900 K": [-359, -170, -32, null]}, "seebeck_coefficient_by_axis_microvolt_per_K": {"a": {"300 K": [-272, -106, -31, null], "600 K": [-364, -180, -61, null], "900 K": [-422, -232, -89, null]}, "c": {"300 K": [-270, -104, -21, null], "600 K": [-358, -173, -40, null], "900 K": [-410, -218, -60, null]}}, "conductivity_over_relaxation_time_1e18_per_ohm_m_s": {"300 K": [0.16, 1.5, 11, null], "600 K": [0.14, 1.4, 11, null], "900 K": [0.13, 1.3, 10, null]}, "conductivity_over_relaxation_time_by_axis_1e18_per_ohm_m_s": {"a": {"300 K": [0.17, 1.6, 13, null], "600 K": [0.16, 1.6, 12, null], "900 K": [0.15, 1.5, 12, null]}, "c": {"300 K": [0.12, 1.1, 7.3, null], "600 K": [0.11, 1.0, 6.8, null], "900 K": [0.098, 0.93, 6.3, null]}}, "undoped_seebeck_coefficient_microvolt_per_K": {"900 K": -757}, "undoped_seebeck_coefficient_with_scattering_by_density_of_states_microvolt_per_K": {"900 K": -847}, "undoped_seebeck_coefficient_by_axis_microvolt_per_K": {"a": {"900 K": -720}, "c": {"900 K": -880}}, "undoped_conductivity_over_relaxation_time_1e18_per_ohm_m_s": {"900 K": 0.00048}, "undoped_conductivity_over_relaxation_time_by_axis_1e18_per_ohm_m_s": {"a": {"900 K": 0.00055}, "c": {"900 K": 0.00033}}, "undoped_carriers_of_each_sign_per_cm3": {"900 K": 3400000000000000.0}, "fermi_level_above_the_conduction_band_bottom_eV": {"300 K": [-0.01, 0.09, 0.36, null], "600 K": [-0.09, 0.06, 0.35, null], "900 K": [-0.18, 0.01, 0.34, null]}, "conductivity_mass_in_electron_masses": {"300 K": [0.18, 0.19, 0.26, null], "600 K": [0.2, 0.2, 0.27, null], "900 K": [0.21, 0.22, 0.28, null]}, "seebeck_mass_in_electron_masses": {"300 K": [0.17, 0.18, 0.21, null], "600 K": [0.18, 0.18, 0.21, null], "900 K": [0.19, 0.19, 0.21, null]}, "highest_power_factor_over_relaxation_time_1e10_W_per_m_K2_s": {"300 K": 1.7, "600 K": 4.6, "900 K": 8.1}, "doping_at_that_power_factor_per_cm3": {"300 K": 7e+18, "600 K": 2e+19, "900 K": 3e+19}, "seebeck_coefficient_at_that_power_factor_microvolt_per_K": {"300 K": -131, "600 K": -136, "900 K": -141}, "gap_of_these_bands_eV": 1.61}, "ground_state": {"method": "r²SCAN+rVV10", "program": "dft", "energy_above_hull_meV_per_atom": 9, "magnetic_order": "none"}, "notes_on_the_results": {"notes": ["The bands have a gap of 1.61 eV, against a gap of 1.65 eV without spin–orbit coupling.", "The sums count the calculated bands' states within 1.2 eV of the band edges, with BoltzTraP2's limit on the Fermi function's argument (fd._FD_XMAX) set to 60. For the second set, our script finds the mean squared velocity at each energy in bins of 0.005 meV, on up to eight randomly shifted k-meshes.", "BoltzTraP2 interpolated the bands from 1,599 k-points that symmetry leaves distinct, and misses further points near the edges by about 1 meV. The crystal's lattice planes lie up to 13.0 Å apart, so each k-point near a band edge was put on a line of 16 across the zone, at right angles to those planes. As a check, the sums were repeated with lines of half as many, and with a Fourier series that is smoother from one line to the next, each time with other random shifts. That changes the given tables of Seebeck coefficients and conductivities by 1% or less, with a coefficient's size taken as at least 86 μV/K and at most 500.", "The undoped values hang on the gap, and the coefficient above all on the assumption that electrons and holes have the same relaxation time. At 900 K they hold only for a perfect crystal, since a real one's defects can outnumber so few carriers. At 300 and 600 K so few carriers cross the gap that they aren't given.", "A null Seebeck coefficient at one doping is where the Fermi level would lie over 0.5 eV beyond the gap, which wasn't calculated."]}, "run_times": {"this_property": ["r²SCAN single point, 2 runs (7 atoms): 5 s (64 k-points) and 9 s (256 k-points) on 4 vCPUs (AMD EPYC).", "r²SCAN single point with band energies, 3 runs (7 atoms, 64 k-points): from 6 s (bands at 11 k-points) to 7 s (bands at 14 k-points) on 4 vCPUs (AMD EPYC), summing to 20 s.", "r²SCAN+SOC single point with band energies, 3 runs (7 atoms, 64 k-points): from 7 s (bands at 30 k-points) to 18 s (bands at 128 k-points) on 16 vCPUs (AMD EPYC), summing to 35 s.", "r²SCAN+SOC single point with band energies (7 atoms, 64 k-points, bands at 12 k-points): 11 s on 4 vCPUs (AMD EPYC).", "r²SCAN+SOC single point with band energies, 6 runs (7 atoms, 64 k-points): from 91 s to 3.5 min (both of those: bands at 234 k-points) on 4 vCPUs (Intel Xeon), summing to 17 min.", "BoltzTraP2, band interpolation and Boltzmann transport, 3 runs (7 atoms, 11 bands): from 58 s (807 irreducible k-points) to 88 s (1,599 irreducible k-points) on 4 vCPUs (AMD EPYC), summing to 3.5 min.", "Together these used 95 vCPU-minutes."]}}